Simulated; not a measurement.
{"formula": "C16H12N2O", "space_group": "P1", "property": "band gap under pressure", "method": {"name": "r²SCAN+rVV10, from cells of slightly less and more volume with the shape and atoms relaxed, at 0 K", "program": "dft", "known_error": "In our tests of r²SCAN on nine mostly stiff crystals without moments, the gap's dE/d ln V was on average 1.0 eV from the measured one and its dE/dP 7 meV per GPa, though a soft crystal's error per GPa can be many times that."}, "notes": ["Its molecules, chains or layers are only weakly bound to one another, so the modulus, and any slope per GPa, is rough.", "The remaining notes are on the crystal's structure and ground state.", "In a crystal of molecules, the gap in r²SCAN+rVV10 was typically 35 to 45% narrower than by G₀W₀ in our tests."], "caution": "Some of these results are doubtful; see the notes after them.", "values": {"gap_slope_with_pressure_meV_per_GPa": -59.8, "gap_slope_with_log_volume_eV": 0.61, "least_direct_gap_slope_with_log_volume_eV": 0.58, "hydrostatic_bulk_modulus_GPa": 10.2}, "structure": {"cell": {"a": 8.039, "b": 8.186, "c": 11.52, "alpha": 96.02, "beta": 110.62, "gamma": 111.05}, "sites": [["C", "1a", 0, 0, 0], ["C", "1a", 0.017, 0.3381, 0.7958], ["C", "1a", 0.107, 0.303, 0.314], ["C", "1a", 0.1092, 0.0336, 0.3801], ["C", "1a", 0.1799, 0.1725, 0.3264], ["C", "1a", 0.318, 0.7224, 0.644], ["C", "1a", 0.3879, 0.7931, 0.2742], ["C", "1a", 0.4426, 0.8319, 0.1725], ["C", "1a", 0.447, 0.5347, 0.1269], ["C", "1a", 0.4687, 0.9986, 0.1436], ["C", "1a", 0.4747, 0.7058, 0.1001], ["C", "1a", 0.5177, 0.2615, 0.764], ["C", "1a", 0.5232, 0.7368, 0.6955], ["C", "1a", 0.5237, 0.039, 0.0458], ["C", "1a", 0.5319, 0.746, 0.0016], ["C", "1a", 0.5555, 0.9132, -0.0252], ["C", "1a", 0.5828, 0.6351, 0.6278], ["C", "1a", 0.6337, 0.1917, 0.6041], ["C", "1a", 0.6634, 0.8541, 0.8151], ["C", "1a", 0.6714, 0.2592, 0.7308], ["C", "1a", 0.775, 0.6533, 0.679], ["C", "1a", 0.7901, 0.2039, 0.5732], ["C", "1a", 0.8568, 0.8754, 0.8698], ["C", "1a", 0.8648, 0.3347, 0.8286], ["C", "1a", 0.8803, 0.4355, 0.3426], ["C", "1a", 0.8943, 0.8802, 0.4872], ["C", "1a", 0.9035, 0.4133, 0.9562], ["C", "1a", 0.8967, 0.1575, 0.4104], ["C", "1a", 0.9104, 0.7719, 0.7982], ["C", "1a", 0.9624, 0.2976, 0.3558], ["C", "1a", 0.9659, 0.024, 0.4242], ["C", "1a", 0.9811, 0.2753, 0.6692], ["H", "1a", 0.0098, 0.9242, 0.0732], ["H", "1a", 0.0609, 0.7865, 0.8374], ["H", "1a", 0.1019, 0.2815, 0.6459], ["H", "1a", 0.1462, 0.0654, 1.0028], ["H", "1a", 0.1653, 0.3903, 0.8696], ["H", "1a", 0.1609, 0.4105, 0.2712], ["H", "1a", 0.1635, 0.9296, 0.3877], ["H", "1a", 0.2477, 0.6784, 0.7082], ["H", "1a", 0.292, 0.18, 0.293], ["H", "1a", 0.2302, 0.626, 0.5496], ["H", "1a", 0.3163, 0.8535, 0.6349], ["H", "1a", 0.4464, 0.0974, 0.1988], ["H", "1a", 0.4773, 0.5432, 0.5341], ["H", "1a", 0.4859, 0.1354, 0.529], ["H", "1a", 0.5436, 0.1681, 0.0233], ["H", "1a", 0.557, 0.6482, 0.9472], ["H", "1a", 0.7353, 0.3806, 0.2624], ["H", "1a", 0.7354, 0.8236, 0.4555], ["H", "1a", 0.8203, 0.5752, 0.6247], ["H", "1a", 0.9357, 0.771, 0.4677], ["H", "1a", 0.9755, 0.5535, 0.3243], ["H", "1a", 0.8619, 0.4781, 0.4286], ["H", "1a", 0.959, 0.9346, 0.5916], ["H", "1a", 0.9589, 0.1057, 0.0284], ["O", "1a", 0.6074, 0.9637, 0.8804], ["O", "1a", 0.7449, 0.1466, 0.4471], ["N", "1a", 0.3465, 0.7649, 0.359], ["N", "1a", 0.3992, 0.2694, 0.7962], ["N", "1a", 0.4224, 0.3947, 0.1476], ["N", "1a", 0.9345, 0.4815, 0.0595]], "relaxed_in": "r²SCAN+rVV10", "starting_structure": "a measured one from the Crystallography Open Database"}, "ground_state": {"method": "r²SCAN+rVV10", "program": "dft", "energy_above_hull_meV_per_atom": 247, "band_gap_eV": 3.02, "magnetic_order": "none"}, "notes_on_the_results": {"notes": ["With 2% less and more volume (steps of 0.02 in ln V), and the shape and atoms relaxed, the pressure changes by +0.22 and −0.19 GPa, which is a bulk modulus of 10.2 GPa. Each 1% of volume changes a by 0.35%, b by 0.31% and c by 0.24%, and the angles too.", "The r²SCAN+rVV10 gap changes by −11 meV when squeezed and by +13 meV when stretched, so dE/d ln V is 0.61 eV and dE/dP is −59.8 meV per GPa.", "The least direct gap changes by −11 meV when squeezed and by +12 meV when stretched, so its dE/d ln V is 0.58 eV and its dE/dP is −56.4 meV per GPa.", "A slope of under 1 eV in the volume is within the method's error, so even its sign is unsure.", "The remaining notes are on the crystal's structure and ground state.", "The crystal's relaxation moved far from the starting structure.", "Its volume ends 7% smaller than in the measured structure from which it began. The calculation leaves out thermal and zero-point expansion."]}, "run_times": {"this_property": ["r²SCAN+rVV10 relaxation in a fixed cell, 11 runs (62 atoms, 60 k-points): from 82 s (1 step) to 5.3 min (10 steps) on 16 vCPUs (Intel Xeon), summing to 32 min.", "r²SCAN+rVV10 single point with band energies, 3 runs (62 atoms, 18 k-points, bands at 37 k-points): 31 to 44 s each on 16 vCPUs (Intel Xeon), summing to 1.8 min.", "Together these used 9.1 vCPU-hours."]}}